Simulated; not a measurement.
{"property": "XPS core-level shifts at a defect", "host": "monoclinic HfO₂", "formula": "HfO2", "space_group": "P2_1/c", "defect": "an interstitial H next to an interstitial H", "symbol": "H_i–H_i(0)", "charge": 0, "series": ["Core-level shifts of the host's atoms around an interstitial guest next to an interstitial H in monoclinic HfO₂"], "method": "Every value is calculated by DFT, and not measured, in the plane-wave PAW program VASP 6.6.1. The cell has 144 sites, on a lattice from r²SCAN in our DFT code, with one mean-value k-point, a cutoff of 410 eV and the PAW files H, Hf_sv_GW and O. The start is the lowest state of this charge in an earlier search of many sites, shapes and spins, in r²SCAN and HSE06. Its relaxation is in the meta-GGA r²SCAN, as a closed shell. That state's bonds, charges and core levels are used to choose at most three atoms, within 5.5 Å of the defect. On that structure, r²SCAN, the screened hybrid HSE06 and the GGA PBEsol give each one's binding energy as the difference of two total energies (ΔSCF), without and with a whole core hole. Its electron leaves the cell, the valence electrons relax, and the atoms and the other core electrons are held. The hole has no spin, and there is no spin–orbit coupling. Such an energy holds a constant of the PAW file, so only its shift is given, from a reference in the same supercell. Our own code aligns each cell with the perfect one by its far atoms' core levels, and takes out the potential of a charged defect's images, as Kumagai and Oba's point charges (Phys. Rev. B 89, 195205) in the crystal's calculated static permittivity. Bader charges are from critic2, with the smooth valence density summed in the whole density's basins, so they can differ from all-electron ones. The warm-ups start from neutral atoms' density, which in a charged cell draws a harmless warning from VASP's mixer (BRMIX).", "definitions": "A positive shift is to a higher binding energy. It's that between two peaks of one sample, with one Fermi level, in the limit of few defects. A defect that moves the Fermi level also moves all the peaks together, which isn't counted. A charged defect's own potential is counted, with no screening by free carriers or by a nearby defect of the other sign. The initial-state part is from the Kohn–Sham core level in the ground state, and the screening part is the rest, which is negative where the electrons screen the hole better than at the reference. The final state is the one that an SCF with a closed shell reached, and there are no satellites, widths or intensities. Few atoms lie beside a dilute defect, so a shift doesn't show that its peak could be seen. A small v is a vacancy.", "lab_check": "This method missed its lab check, whose mark was a mean miss of 25%. On 36 shifts of a host's atom with one or two known bonds changed, r²SCAN's mean miss was 0.63 eV, or 56% of the measured shifts' mean size (59% in HSE06 and 52% in PBEsol). Of the 34 that were measured at 0.3 eV or more, it gave 33 the right sign and 1 almost no shift, but it gave the smaller shift of Si–H in silicon the wrong sign. All are lines of O, C, Si, Ge or As, so no metal's line was checked, and none was measured at a lone defect in a bulk crystal. They are of the same bond at a surface, at an interface or in a film, where its strain, screening and charge differ. Our shift was too large in 13 of the 14 where our defect was charged (mostly O–H), and too small in 15 of the 22 where it was neutral. On 6 shifts between two forms of a guest, mostly in heavily doped or implanted samples, r²SCAN's mean miss was 2.55 eV (89%), with every sign right. Most of that miss is from two shifts in SiO₂ between forms of opposite charge, which it made about 2.5 times too large.", "known_error": "In our tests in r²SCAN, a cell about twice as large moved 35 shifts at 16 charged defects by a mean 0.02 eV (1.5% of their mean size) and at most 0.08, and 12 shifts at 6 neutral ones by a mean 0.04 eV (6%) and at most 0.15, at a deep defect in silicon. A cutoff of 600 eV with harder PAW files for the light elements moved 20 shifts by a mean 0.01 eV (0.7%). Like atoms' core levels in the perfect cells differ by up to 0.04 eV, and mostly by under 0.01, so a shift of under 0.1 eV means little. Searching 61 defects again, with three times the random moves, found a lower state at 7 of their 183 stable charges (4%).", "notes": ["H has no core level.", "In our tests on a few gas molecules, this PAW file for Hf, with its frozen core, made Hf 4f shifts from the HfO₂ molecule's line about 0.3 eV (19%) larger than all-electron ΔSCF's in PySCF."], "lines": [{"line": "Hf 4f", "atom": "Hf7", "which": "the Hf whose bonds the defect changes most, or one of several such, which is on or near a site of its own, 2.0 Å from the nearest part of the defect", "neighbours_in_r²SCAN": "2 H at 2.03 to 2.09 Å and 7 O at 2.07 to 2.25 Å", "Bader_charge_in_r²SCAN_e": 2.63, "against": "the line of Hf in the perfect crystal", "shift_eV": {"r²SCAN": 0.0, "HSE06": -0.01, "PBEsol": -0.03}, "agreement_between_methods": "The three methods agree that it's within 0.1 eV of zero. They span 0.03 eV.", "parts_in_r²SCAN_eV": {"initial_state": 0.05, "screening": -0.05}, "alignment_and_images_included_in_r²SCAN_eV": 0.03, "reference_sites_in_r²SCAN": [{"neighbours": "7 O at 2.04 to 2.25 Å", "Bader_charge_e": 2.65}]}, {"line": "O 1s", "atom": "O3", "which": "of the O at and around the defect, the one with the largest initial-state shift, which is on or near a site of its own, 1.9 Å from the nearest part of the defect", "neighbours_in_r²SCAN": "3 Hf at 2.03 to 2.17 Å", "Bader_charge_in_r²SCAN_e": -1.3, "against": "the line of O on the same kind of site in the perfect crystal", "shift_eV": {"r²SCAN": -0.15, "HSE06": -0.14, "PBEsol": -0.13}, "shift_from_the_mean_line_of_all_its_sites_eV": {"r²SCAN": -0.39, "HSE06": -0.4, "PBEsol": -0.37}, "agreement_between_methods": "The three methods agree on the sign. They span 0.02 eV, or 14% of their mean size.", "parts_in_r²SCAN_eV": {"initial_state": -0.08, "screening": -0.07}, "alignment_and_images_included_in_r²SCAN_eV": 0.03, "reference_sites_in_r²SCAN": [{"share": 0.5, "neighbours": "4 Hf at 2.14 to 2.25 Å", "Bader_charge_e": -1.35, "shift_from_the_mean_eV": 0.24}, {"is_this_atom's": true, "share": 0.5, "neighbours": "3 Hf at 2.04 to 2.14 Å", "Bader_charge_e": -1.29, "shift_from_the_mean_eV": -0.24}]}], "structure_in_r²SCAN": {"shape": "One H lies between the sites, with 1 H at 0.74 Å, 2 O at 1.87 to 2.01 Å and 1 Hf at 2.03 Å. One H lies between the sites, with 1 H at 0.74 Å, 4 O at 1.94 to 2.30 Å and 1 Hf at 2.09 Å. Those two atoms are 0.74 Å apart.", "largest_force_eV_per_Å": 0.03, "triplet_above_the_closed_shell_at_this_structure_and_k_point_eV": 4.7, "nearest_and_most_shifted_atoms": {"columns": "atom, x, y and z (Å from the defect's middle), Bader charge (e), and initial-state shift (eV; Hf 4f and O 1s) from its own site in the perfect crystal, or for one of the defect's own atoms from its reference", "rows": ["H1 -0.129 0.341 -0.067 -0.04 –", "H2 0.129 -0.341 0.068 +0.03 –", "O3 -0.006 1.932 -1.034 -1.30 -0.08", "O4 -1.079 -1.713 0.719 -1.30 +0.04", "O5 1.818 -1.251 -0.264 -1.35 -0.07", "O6 -0.584 1.049 1.755 -1.29 -0.05", "Hf7 1.107 0.269 -1.673 +2.63 +0.05", "O8 -0.607 -0.854 -1.981 -1.29 +0.02", "Hf9 0.675 2.477 0.955 +2.65 +0.09", "O10 2.231 1.309 -0.020 -1.35 +0.00", "Hf11 -2.243 -0.154 1.429 +2.65 +0.10", "Hf12 0.685 -2.777 0.963 +2.64 +0.02", "O13 1.306 -1.255 2.340 -1.36 +0.03", "O14 -2.847 1.319 -0.014 -1.36 +0.02", "Hf15 -1.795 -2.329 -1.212 +2.65 +0.03", "Hf16 2.902 -0.161 1.377 +2.65 +0.00", "Hf17 -1.786 2.890 -1.231 +2.64 -0.06", "Hf18 3.346 -2.322 -1.232 +2.65 -0.09", "O19 1.322 3.918 2.363 -1.35 +0.06", "O20 -3.796 -1.273 2.382 -1.35 +0.07"]}, "primitive_cell_Å": ["5.1136 0.0000 -0.0068", "0.0000 5.1816 0.0000", "-0.8647 0.0000 5.2237"], "supercell_matrix": [[-1, 2, -1], [1, 2, 1], [2, -1, -1]], "nearest_image_Å": 12.4}, "run_times": ["r²SCAN relaxation in VASP, with core levels and a triplet's single point (146 atoms): 951 s on 16 vCPUs (AMD EPYC).", "r²SCAN relaxation of the perfect cell in VASP, with core levels and Bader charges (144 atoms): 341 s on 16 vCPUs (AMD EPYC).", "r²SCAN single point in VASP, and its Bader charges in critic2, 2 runs (144 to 146 atoms): 274 to 298 s each on 16 vCPUs (AMD EPYC).", "r²SCAN single points without a core hole and with each, in VASP, from a semilocal warm-up, 3 runs (144 to 146 atoms): 558 to 891 s each on 16 vCPUs (AMD EPYC, Intel Xeon).", "HSE06 single point without a core hole, in VASP, from a semilocal warm-up, 2 runs (144 to 146 atoms): 1,096 to 1,374 s each on 16 vCPUs (AMD EPYC, Intel Xeon).", "HSE06 single point with a core hole, in VASP, from a semilocal warm-up, 5 runs (144 to 146 atoms): 1,254 to 1,968 s each on 16 vCPUs (AMD EPYC, Intel Xeon).", "PBEsol single points without a core hole and with each, in VASP, from a semilocal warm-up, 3 runs (144 to 146 atoms): 370 to 549 s each on 16 vCPUs (AMD EPYC).", "PBEsol single point without a core hole, in VASP, from a semilocal warm-up (144 atoms): 222 s on 16 vCPUs (AMD EPYC)."]}